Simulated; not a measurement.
{"formula": "Ca2(AsO4)Cl", "space_group": "Pbcm", "property": "dielectric response", "method": {"name": "r²SCAN perturbation theory, at 0 K", "program": "dft", "known_error": "In our tests against measurements, in r²SCAN, electronic permittivities of main-group and closed-shell compounds were typically 4% too high (65 crystals), and static ones under 20 were 4% off (85, mostly measured at room temperature)."}, "notes": ["The indices and the reflectance, at normal incidence, hold well below the gap and above the vibrations, and the polarisability is by Clausius and Mossotti's relation. A single permittivity is a mean over directions, and the single index and the reflectance follow from the mean electronic permittivity. The principal indices are listed lowest first, and the birefringence is their spread.", "Tensors have x along a and y in the plane of a and b, and a Born tensor is that of the atom at its site's listed position, with a row for each direction of the field. An element's sites are numbered in the structure's order.", "The listed frequencies are harmonic, at Γ and transverse, with each degenerate set given once. Stability away from Γ wasn't calculated.", "The remaining notes are on the crystal's structure and ground state.", "The gap in r²SCAN is typically 20 to 30% too narrow, by our tests."], "values": {"static_permittivity": 9.3, "electronic_permittivity": 3.01, "ionic_permittivity": 6.29, "refractive_index": 1.73, "principal_refractive_indices": [1.72, 1.741, 1.742], "birefringence": 0.022, "reflectance_below_the_gap": 0.072, "electronic_polarisability_Å3_per_formula_unit": 11.8, "static_permittivity_tensor": [[8.98, 0, 0], [0, 8.33, 0], [0, 0, 10.6]], "electronic_permittivity_tensor": [[3.03, 0, 0], [0, 2.96, 0], [0, 0, 3.03]], "born_charges_e": [{"site": "Ca1", "mean": 2.5, "tensor": [[2.73, 0, 0], [0, 2.58, 0.22], [0, 0.12, 2.2]]}, {"site": "Ca2", "mean": 2.47, "tensor": [[2.14, -0.31, 0], [-0.05, 2.53, 0], [0, 0, 2.73]]}, {"site": "As", "mean": 3.26, "tensor": [[3.38, 0, 0], [0, 3.14, -0.12], [0, -0.29, 3.25]]}, {"site": "O1", "mean": -1.78, "tensor": [[-1.77, -0.31, 0.01], [-0.41, -2.18, 0.14], [0.03, 0.17, -1.39]]}, {"site": "O2", "mean": -1.75, "tensor": [[-1.74, -0.25, 0.33], [-0.27, -1.46, 0.09], [0.32, 0.06, -2.04]]}, {"site": "Cl", "mean": -1.18, "tensor": [[-1.23, 0.3, 0], [0.34, -0.98, 0], [0, 0, -1.33]]}], "infrared_active_frequencies_cm-1": [65, 81, 128, 132, 136, 138, 151, 162, 168, 169, 180, 195, 208, 214, 217, 229, 236, 248, 254, 255, 280, 280, 347, 354, 359, 422, 422, 438, 451, 784, 809, 827, 833, 862, 876], "permittivity_that_each_adds": [0.37, 0.07, 0.07, 0.31, 0.05, 0.0, 0.0, 0.97, 0.01, 0.06, 0.07, 0.97, 0.0, 0.35, 0.19, 0.33, 0.95, 0.12, 0.22, 0.07, 0.03, 0.08, 0.03, 0.01, 0.36, 0.09, 0.13, 0.01, 0.03, 0.07, 0.12, 0.03, 0.04, 0.06, 0.01], "other_optical_frequencies_cm-1": [61, 75, 95, 107, 111, 119, 122, 123, 127, 134, 146, 149, 153, 157, 159, 163, 169, 170, 179, 181, 190, 197, 200, 207, 212, 215, 216, 227, 233, 239, 246, 256, 261, 277, 280, 304, 310, 336, 372, 374, 381, 394, 412, 418, 451, 454, 467, 486, 792, 811, 814, 824, 827, 851, 852, 855, 862, 867], "highest_polar_longitudinal_frequency_cm-1": 898}, "structure": {"cell": {"a": 6.304, "b": 7.102, "c": 11.028}, "sites": [["Ca", "4c", 0.1238, 0.25, 0], ["Ca", "4d", 0.3606, 0.5241, 0.25], ["As", "4c", 0.6275, 0.25, 0], ["O", "8e", 0.2101, 0.5667, 0.0281], ["O", "8e", 0.4676, 0.2361, 0.6231], ["Cl", "4d", 0.009, 0.8036, 0.25]], "relaxed_in": "r²SCAN", "starting_structure": "a measured one from the Crystallography Open Database"}, "ground_state": {"method": "r²SCAN", "program": "dft", "energy_above_hull_meV_per_atom": 0, "magnetic_order": "none"}, "notes_on_the_results": {"notes": ["Of the 6.29 that the ions add to the mean permittivity, 0.97 comes from the vibration at 162 cm⁻¹ (kinetic energy 55% Ca, 21% O and 15% Cl), 0.97 from that at 195 cm⁻¹ (53% Ca and 38% O) and 0.95 from that at 236 cm⁻¹ (72% Ca and 21% O). The lowest vibration that adds 0.1 or more is at 65 cm⁻¹ (86% Cl), and adds 0.37. The polar vibrations' mean frequency, weighted by what each adds and taken over inverse squares, is 162 cm⁻¹.", "The lowest optical vibration's kinetic energy is 95% Cl, and the highest one's 78% O and 21% As.", "The structure's symmetry forbids piezoelectricity."]}, "run_times": {"this_property": ["r²SCAN DFPT Γ-point phonons, permittivity and Born charges with their ground state (32 atoms, 24 k-points, further k-points of its own for the field's response): 1.8 min on 16 vCPUs (Intel Xeon)."]}}